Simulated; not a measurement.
{"formula": "CuHgPaTe3", "space_group": "P2_1/m", "property": "Bader charges", "method": {"name": "r²SCAN+rVV10, with Bader's analysis of the density", "program": "our DFT code", "known_error": "In our tests on over 100 crystals, our DFT code's and VASP's mean charges of an element differed by 0.01 e in the median, and by about 0.3 e at most, in perchlorates, where our DFT code's match a calculation with all the electrons."}, "notes": ["Sites are numbered by element in the order of the structure's list, and are given only where an element's atoms differ by 0.05 e or more.", "A Bader charge is not an oxidation state: in a salt it's usually smaller, and in an alloy it also counts how the atoms share the space.", "Our own script averages the atoms' charges, and gives any maximum of the density on a bond between two like atoms of a non-metal or metalloid to those atoms.", "The values leave out spin–orbit coupling.", "The remaining notes are on the crystal's structure and ground state.", "Few compounds of Pa have been made, so a missing competing phase is likelier than usual.", "The ground state's two gaps alone don't show whether spin–orbit coupling has inverted the bands.", "r²SCAN+rVV10 puts Cu's and Ag's filled d levels too high, so such a compound's gap is typically 0.6 to 1.1 eV too narrow, and can close.", "With spin–orbit coupling a gap in r²SCAN+rVV10 is usually too narrow, unless the bands are inverted, so it needn't be nearer the real one than the gap without."], "structure": {"cell": {"a": 9.818, "b": 4.206, "c": 10.073, "beta": 111.5}, "sites": [["Cu", "2e", 0.0901, 0.25, 0.109], ["Hg", "2e", 0.2178, 0.25, 0.7534], ["Pa", "2e", 0.69, 0.25, 0.665], ["Te", "2e", 0.1116, 0.25, 0.375], ["Te", "2e", 0.5382, 0.25, 0.3369], ["Te", "2e", 0.8026, 0.25, 0.9757]], "relaxed_in": "r²SCAN+rVV10", "starting_structure": "a calculated one from the Alexandria database"}, "values": {"mean_charges_e": {"Cu": 0.14, "Hg": -0.02, "Pa": 1.83, "Te": -0.65}, "charges_of_unlike_sites_e": {"Te1": -0.63, "Te2": -0.8, "Te3": -0.51}, "mean_basin_volumes_Å3": {"Cu": 15.5, "Hg": 36.4, "Pa": 21.9, "Te": 38.4}}, "ground_state": {"method": "r²SCAN+rVV10", "program": "our DFT code", "energy_above_hull_meV_per_atom": 76, "magnetic_order": "none"}, "notes_on_the_results": {"notes": ["The basins leave out 2% of the cell, where the density is under 0.001 electrons per bohr³."]}, "run_times": {"this_property": ["Our DFT code, r²SCAN+rVV10 single point with Bader charges (12 atoms, 100 k-points): 31 s on 16 vCPUs (Intel Xeon)."]}}